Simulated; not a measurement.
{"formula": "K2NbO2F3", "space_group": "Pnma", "property": "spin–orbit splittings at the band edges", "method": {"name": "r²SCAN with spin–orbit coupling", "program": "dft", "known_error": "In our tests on 11 semiconductors with no atom heavier than tellurium, r²SCAN's split-off energies were typically 5% under the measured ones (in Carrier and Wei, arXiv:cond-mat/0403409), while its gaps are usually too narrow, and its spin splittings have had only one test against measurement (Sakano et al., arXiv:1205.3005)."}, "notes": ["The bands, and so the gap, were made self-consistent with spin–orbit coupling, with no atom moved.", "The crystal has an inversion, which with time reversal keeps every level twofold, so no band's spins are split.", "Coordinates of k are in the reciprocal axes of the conventional cell.", "The remaining notes are on the crystal's structure and ground state.", "In a wide-gap oxide of Ti, V, Nb, Ta, Mo or W, the gap in r²SCAN is typically 0 to 15% below the measured edge of absorption, by our tests."], "structure": {"cell": {"a": 7.607, "b": 5.682, "c": 11.902}, "sites": [["K", "4c", 0.016, 0.25, 0.24], ["K", "4c", 0.1444, 0.25, 0.5824], ["Nb", "4c", 0.1398, 0.25, 0.9347], ["O", "4a", 0, 0, 0], ["O", "4c", 0.0473, 0.25, 0.7986], ["F", "4c", 0.2812, 0.25, 0.0947], ["F", "8d", 0.1712, 0.5127, 0.3988]], "relaxed_in": "r²SCAN", "starting_structure": "a measured one from the Crystallography Open Database"}, "values": {"r²SCAN_gap_without_the_coupling_eV": 3.67, "r²SCAN_gap_with_the_coupling_eV": 3.67, "valence_top_at": "Γ", "conduction_bottom_at": "near k = (0.5, 0, 0.17)", "valence_spin_splitting_meV": 0, "valence_spin_splitting_coefficient_α_eV_Å": 0, "conduction_spin_splitting_meV": 0, "conduction_spin_splitting_coefficient_α_eV_Å": 0}, "ground_state": {"method": "r²SCAN", "program": "dft", "energy_above_hull_meV_per_atom": 0, "magnetic_order": "none"}, "notes_on_the_results": {"notes": ["Without the coupling, neither edge is a threefold level that lies clear of the other bands, so no split-off energy is given.", "The remaining notes are on the crystal's structure and ground state.", "The crystal's relaxation began in space group Pna2_1 with 32 atoms in the primitive cell, and ended within 0.03 Å of the higher symmetry of space group Pnma."]}, "run_times": {"this_property": ["r²SCAN+SOC single point with band energies (32 atoms, 16 k-points, with a search for the band edges over many further k-points): 38 s on 16 vCPUs (AMD EPYC)."]}}